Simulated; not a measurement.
{"formula": "MnCu3Zn12", "space_group": "P4/mmm", "property": "relaxed structure and formation energy", "method": {"name": "r²SCAN", "program": "dft", "known_error": "On magnetic metals in our tests, it missed measured formation enthalpies by 0.08 eV per atom and volumes by 2% on average. Its competing phases and elements may have used any of our builds. Put on one zero, their energies agreed within 0.13 meV per atom in nine of ten, but about one magnetic run in fifty ended in another state."}, "notes": ["A learned potential took the relaxation's first steps, and DFT finished it. No distortion of lower symmetry was looked for, except any that an order of spins or orbitals brings, so the crystal may be unstable against one.", "The hull is built from a list of measured and predicted phases of these elements, in the same method. Most of those were relaxed by a learned potential and then loosely by DFT, which in a few left the potential's cell as it was.", "In our tests the cohesive energies of 22 transition metals missed by 0.4 eV per atom on average, and a compound carries its elements' errors in proportion.", "The states at the Fermi level are averaged over about 0.1 eV.", "A label such as Cu1 counts that element's sites, in the structure's order.", "The formation energy is relative to antiferromagnetic δ-Mn (lower in r²SCAN than its usual form), fcc Cu and hcp Zn.", "Our list of phases has no other structure of this formula, so none was compared.", "r²SCAN can give a metal moments that are too large, or that the real one lacks, and can choose the wrong order."], "caution": "Some of these results are doubtful; see the notes after them.", "values": {"formation_energy_eV_per_atom": -0.06, "energy_above_hull_meV_per_atom": 32, "cohesive_energy_eV_per_atom": 2.1, "band_gap_eV": 0.0, "states_at_fermi_level_per_eV_per_atom": 0.26, "unenhanced_sommerfeld_coefficient_mJ_per_K2_per_mol_of_atoms": 0.62, "density_g_per_cm3": 8.04, "volume_Å3_per_atom": 13.3, "magnetic_order": "ferromagnetic", "kind_of_order_is_decided_in_this_method": false, "net_moment_μB_per_formula_unit": 3.15, "dimensions_of_bonding": 3, "is_polar": false, "nearest_neighbours_Å": {"Cu–Zn": 2.63, "Zn–Zn": 2.63, "Mn–Zn": 2.68}, "neighbours": {"Mn": "12 Zn (4 at 2.68 and 8 at 2.69 Å) [cuboctahedron]", "Cu1 and Cu2": "12 Zn at 2.63 to 2.68 Å [cuboctahedron]", "Zn1": "4 Mn at 2.68 Å and 8 Zn at 2.69 Å [cuboctahedron]", "Zn2, Zn3 and Zn5": "8 Zn at 2.63 to 2.68 Å and 4 Cu at 2.64 to 2.68 Å [cuboctahedron]", "Zn4": "2 Cu at 2.63 Å, 8 Zn (2 at 2.64, 4 at 2.68 and 2 at 2.69 Å) and 2 Mn at 2.69 Å [cuboctahedron]"}, "shortest_distances_of_other_pairs_Å": {"Cu–Cu": 3.68, "Mn–Cu": 3.73, "Mn–Mn": 3.79}, "lowest_mixture_of_other_formulas": [{"formula": "CuZn3", "space_group": "P6_3/mmc", "share_of_atoms": 0.75, "formation_energy_eV_per_atom": -0.089, "structure_is_from": "the Materials Project"}, {"formula": "MnZn3", "space_group": "Pm-3m", "share_of_atoms": 0.25, "formation_energy_eV_per_atom": -0.101, "structure_is_from": "the Materials Project"}], "energy_above_that_mixture_meV_per_atom": 32}, "structure": {"cell": {"a": 3.789, "c": 14.831}, "sites": [["Mn", "1a", 0, 0, 0], ["Cu", "1b", 0, 0, 0.5], ["Cu", "2g", 0, 0, 0.2518], ["Zn", "1c", 0.5, 0.5, 0], ["Zn", "1d", 0.5, 0.5, 0.5], ["Zn", "2h", 0.5, 0.5, 0.2533], ["Zn", "4i", 0, 0.5, 0.1292], ["Zn", "4i", 0, 0.5, 0.3761]], "relaxed_in": "r²SCAN", "before_relaxation": {"source": "a calculated one from the Alexandria database", "space_group": "P4/mmm", "cell": {"a": 3.809, "c": 15.31}, "sites": [["Mn", "1a", 0, 0, 0], ["Cu", "1b", 0, 0, 0.5], ["Cu", "2g", 0, 0, 0.2497], ["Zn", "1c", 0.5, 0.5, 0], ["Zn", "1d", 0.5, 0.5, 0.5], ["Zn", "2h", 0.5, 0.5, 0.2511], ["Zn", "4i", 0, 0.5, 0.1259], ["Zn", "4i", 0, 0.5, 0.3747]]}}, "notes_on_the_results": {"notes": ["Another state ties with parallel spins, which are shown by convention.", "The magnetic order is undecided, since the lowest states are too close to rank with confidence."]}, "run_times": {"relaxation_and_ground_state": ["The learned potential PET-OMat, first guess at the structure, which DFT may not use (16 atoms): 8 s on 4 vCPUs (Intel Xeon).", "r²SCAN single point, 2 runs (16 atoms, spin-polarised): 19 s (36 k-points) and 47 s (200 k-points, light settings) on 4 vCPUs (Intel Xeon).", "r²SCAN single point, 10 runs (spin-polarised): from 11 s (32 atoms, 100 k-points, light settings) to 1.8 min (32 atoms, 648 k-points) on 16 vCPUs, summing to 6.7 min.", "r²SCAN relaxation, 5 runs (spin-polarised): from 55 s (16 atoms, 196 k-points, 6 steps) to 5.7 min (32 atoms, 648 k-points, 8 steps) on 16 vCPUs (Intel Xeon), summing to 10 min.", "r²SCAN single point with band energies (16 atoms, 1,296 k-points, bands at 123 k-points, spin-polarised): 68 s on 16 vCPUs (Intel Xeon).", "Together these used 4.9 vCPU-hours."]}}